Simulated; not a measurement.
{"formula": "BaMn2As2", "space_group": "I4/mmm", "property": "altermagnetism and spin splitting", "method": {"name": "r²SCAN", "program": "dft", "known_error": "Its classing of a given order agreed with a second analysis for all 137 antiferromagnets in our tests, so it is as sure as the calculated order and structure."}, "notes": ["In the calculated order, spins are opposed in all of the Mn–Mn pairs at 2.94 Å and in none at 4.16 Å. The real crystal's pattern can be another.", "The remaining notes are on the crystal's structure and ground state.", "r²SCAN can choose the wrong magnetic order, or give one to a crystal that really has none."], "caution": "The crystal's structure or ground state is in some doubt; see the notes after the results.", "structure": {"cell": {"a": 4.163, "c": 13.487}, "sites": [["Ba", "2a", 0, 0, 0], ["Mn", "4d", 0, 0.5, 0.25], ["As", "4e", 0, 0, 0.3593]], "relaxed_in": "r²SCAN", "starting_structure": "a calculated one from the Materials Project"}, "values": {"is_altermagnet": false, "largest_spin_moment_within_a_sphere_μB": 3.94}, "measured": ["Measured: ordered moment 3.88 μB (tetragonal ThCr2Si2-type, for Mn, 10 K, neutron powder diffraction).", "Measured: ordered moment 3.9 μB (ThCr2Si2 type, for Mn)."], "ground_state": {"method": "r²SCAN", "program": "dft", "energy_above_hull_meV_per_atom": 0, "magnetic_order": "antiferromagnetic"}, "notes_on_the_results": {"notes": ["It isn't an altermagnet, since an inversion takes one spin's atoms to the other's, which makes the two spins' bands the same at every k-point. None of the orders that were searched is one.", "The remaining notes are on the crystal's structure and ground state.", "Without a U, the gap in r²SCAN of a compound with moments on an open d shell can be several times too narrow."]}}